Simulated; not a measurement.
{"formula": "Sc2Ni3Si", "space_group": "P6_3/mmc", "property": "optical response and colour of a metal", "method": {"name": "r²SCAN", "program": "dft", "known_error": "In our tests on 21 metals, its reflectance near 633 nm missed the measured one by 4 percentage points in the median, but by 19 to 28 in copper, TiN and AuAl₂, and in an earlier test by 38 in VN."}, "notes": ["The spectrum is that of independent particles, without local fields or spin–orbit coupling. The free electrons' damping isn't calculated, but taken as 0.1 eV. The transitions between bands are smeared by 0.1 eV, and their lifetimes, which would smooth peaks and dips, are left out.", "A reflectance is a flat surface's at normal incidence, and the colour is that of its mirror reflection in daylight. They and ε are means over polarisations. The film is free-standing and has that mean ε, and the sunlight is AM1.5G. The sphere is far smaller than the wavelength, and a value for a range is a mean over photon energy.", "The lowest plasmon is taken as the first energy at which ε₁ rises through zero with an ε₂ under 2, or under 5 if that zero is sharp. The strongest peak of energy loss can lie far higher. Over 8 eV ε₁ often grazes zero, so the plasmon can be many eV wide, and another zero could have counted. Its energy hasn't been tested against measurement."], "structure": {"cell": {"a": 4.967, "c": 7.649}, "sites": [["Sc", "4f", "1/3", "2/3", 0.0594], ["Ni", "6h", 0.8322, 0.6644, 0.25], ["Si", "2a", 0, 0, 0]], "relaxed_in": "r²SCAN", "starting_structure": "a calculated one from the Materials Cloud three-dimensional crystals database, as copied in the data set Massive Atomic Diversity"}, "values": {"unscreened_plasma_energy_of_free_electrons_eV": 3.17, "least_unscreened_plasma_energy_over_polarisations_eV": 2.45, "polarisation_of_plasmon_and_onset": "along c", "lowest_plasmon_eV": 15.83, "interband_onset_eV": null, "reflectance_percent": {"450 nm": 53, "550 nm": 55, "633 nm": 55, "650 nm": 57}, "permittivity_at_633_nm": {"ε1": -0.43, "ε2": 20}, "interband_ε2": {"0.5 eV": 82, "0.75 eV": 51, "1 eV": 38, "1.25 eV": 30, "1.5 eV": 27, "2 eV": 20, "3 eV": 13, "5 eV": 7.0}, "plasmonic_quality_−ε1/ε2_at_633_nm": 0.02, "colour_CIELAB": {"L*": 79, "a*": -2, "b*": 1, "C*": 2}, "sunlight_absorbed_by_an_opaque_piece_percent": 40, "daylight_through_a_10_nm_film_percent": 21, "width_of_hyperbolic_range_eV": 0.0, "absorption_of_a_small_sphere_in_water_um2_per_um3": {"400 to 700 nm": 16, "700 to 1350 nm": 4.5}, "mean_interband_ε2_from_800_to_2500_nm": 42}, "ground_state": {"method": "r²SCAN", "program": "dft", "energy_above_hull_meV_per_atom": 0, "magnetic_order": "none"}, "notes_on_the_results": {"notes": ["The free electrons' plasma energy is 3.17 eV (2.4 across c and 4.3 along c). The plasmon is given for light polarised along c, where the crystal conducts best. That polarisation's ε₁ first rises through zero at 2.09 eV, but with an ε₂ of 12 that is too damped to count as a plasmon. The lowest zero that is sharp, or has little loss, is the plasmon at 15.83 eV.", "Up to 8 eV, the mean ε₂ of the transitions between bands has a local peak of 6.3 at 7.2 eV. For light polarised along c, the ε₂ of the transitions between bands is already over 1 at 0.3 eV, the lowest energy that is looked at, so no onset is given. A clear window, in which it stays under 1 just above the plasmon, is looked for only where the plasmon lies under 5 eV.", "At 633 nm, by axis, ε is 1.6 + 24i across c and −4.4 + 12i along c.", "The absorption of a small sphere of it in water has no strong, clear peak between 0.5 and 5 eV, but rises to 74 μm² per μm³ by 5 eV. The sphere's plasmon needs ε₁ near −3.5 and a small ε₂.", "From 0.65 eV to 2.08 eV, ε₁ is negative for one polarisation and positive for another, and that is the widest of several such stretches. But to count as hyperbolic it has to be larger in size than ε₂ in both, and no such range is 0.05 eV wide. Within that stretch it comes nearest at 1.24 eV, where ε is 9.9 + 31i across c and −17 + 30i along c."]}, "run_times": {"this_property": ["r²SCAN single point with independent-particle optics (12 atoms, 486 k-points, 102 empty bands): 30 min on 4 vCPUs (AMD EPYC)."]}}